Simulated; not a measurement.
{"formula": "HfZrCoAs", "space_group": "P2_1/m", "property": "Bader charges", "method": {"name": "r²SCAN, with Bader's analysis of the density", "program": "our DFT code", "known_error": "In our tests on over 100 crystals, our DFT code's and VASP's mean charges of an element differed by 0.01 e in the median, and by about 0.3 e at most, in perchlorates, where our DFT code's match a calculation with all the electrons."}, "notes": ["A Bader charge is not an oxidation state: in a salt it's usually smaller, and in an alloy it also counts how the atoms share the space.", "Our own script averages the atoms' charges, and gives any maximum of the density on a bond between two like atoms of a non-metal or metalloid to those atoms.", "Electrons between the atoms, as in an electride, count as an atom's unless the density has a maximum there.", "The values leave out spin–orbit coupling.", "The remaining notes are on the crystal's structure and ground state.", "r²SCAN puts the magnetic metals Cr, Fe and Co too low in energy beside many of their compounds, so one that has been made can seem unstable, most of all where that element is among its competing phases.", "r²SCAN can give a metal moments that are too large, or that the real one lacks, and can choose the wrong order."], "values": {"mean_charges_e": {"Hf": 1.51, "Zr": 1.47, "Co": -1.44, "As": -1.54}, "mean_basin_volumes_Å3": {"Hf": 14.6, "Zr": 14.7, "Co": 18.1, "As": 22.1}}, "structure": {"cell": {"a": 5.302, "b": 3.679, "c": 7.569, "beta": 109.47}, "sites": [["Hf", "2e", 0.2375, 0.25, 0.4416], ["Zr", "2e", 0.6949, 0.25, 0.9138], ["Co", "2e", 0.6277, 0.25, 0.2931], ["As", "2e", 0.1297, 0.25, 0.7884]], "relaxed_in": "r²SCAN", "starting_structure": "a calculated one, made by putting other elements into a structure from the Materials Project or the Crystallography Open Database and relaxing it with the learned potential PET-OMat"}, "ground_state": {"method": "r²SCAN", "program": "our DFT code", "energy_above_hull_meV_per_atom": 71, "magnetic_order": "antiferromagnetic"}, "run_times": {"this_property": ["Our DFT code, r²SCAN single point with Bader charges (16 atoms, 384 k-points, spin-polarised): 4.0 min on 16 vCPUs (AMD EPYC)."]}}